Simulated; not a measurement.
{"formula": "DyCoC", "space_group": "P4_2/mmc", "property": "plasma frequency and Fermi velocity", "method": {"name": "r²SCAN", "program": "Our DFT code and BoltzTraP2 26.3.1", "known_error": "In our tests on 28 metals, its plasma frequencies missed the measured ones by 13% in the median and were mostly too high, most of all in the magnets Fe and FeSn, at 1.7 and 2.6 times the measured."}, "notes": ["BoltzTraP2 interpolated the bands from 380 irreducible k-points. The sums over the Fermi surface are at 300 K, without spin–orbit coupling. The plasma frequency is Drude's, unscreened. All electrons are taken to have one mean free path λ, which isn't calculated. Correlations that make electrons heavier are left out.", "These are the figures of the magnetic order that is given, and can change much with that order.", "The remaining notes are on the crystal's structure and ground state.", "Dy is calculated as trivalent, with its 4f electrons held in the core, so their moment and levels are left out. Its PAW file is pslibrary's, regenerated with an added f projector that was set by agreement with VASP.", "r²SCAN can give a metal moments that are too large, or that the real one lacks, and can choose the wrong order."], "caution": "Some of these results are doubtful; see the notes after them.", "structure": {"cell": {"a": 3.626, "c": 6.91}, "sites": [["Dy", "2e", 0, 0, 0.25], ["Co", "2b", 0.5, 0.5, 0], ["C", "2c", 0, 0.5, 0]], "relaxed_in": "r²SCAN", "starting_structure": "a calculated one from the Materials Project"}, "values": {"plasma_frequency_eV": 0.9, "rms_fermi_velocity_1e5_m_per_s": 1.49, "resistivity_times_mean_free_path_1e-16_ohm_m2": 95.6, "lowest_plasma_frequency_eV": 0.77, "highest_plasma_frequency_eV": 0.96, "resistivity_times_mean_free_path_along_best_axis_1e-16_ohm_m2": 87.7, "resistivity_times_mean_free_path_along_worst_axis_1e-16_ohm_m2": 117}, "ground_state": {"method": "r²SCAN", "program": "our DFT code", "energy_above_hull_meV_per_atom": 0, "magnetic_order_without_4f_moments": "antiferromagnetic"}, "notes_on_the_results": {"notes": ["The plasma frequency is 0.96 eV in the ab plane and 0.77 along c, with a root mean square of 0.90. On their own k-mesh, these sums have 0.21 states per eV and atom at the Fermi level.", "The resistivity times λ is 87.7 × 10⁻¹⁶ Ω m² in the ab plane and 117 along c, with a harmonic mean of 95.6.", "In this method it has few carriers, whose number rests on a slight overlap of the bands, so these figures are only rough."]}, "run_times": {"this_property": ["Our DFT code, r²SCAN single point with band energies, 8 runs (24 atoms, 245 k-points, spin-polarised): from 29 s (bands at 27 k-points) to 98 s (bands at 320 k-points) on 16 vCPUs (AMD EPYC), summing to 8.8 min.", "BoltzTraP2, band interpolation and Boltzmann transport, 4 runs (24 atoms, 16 bands): from 3 s (27 irreducible k-points) to 5 s (380 irreducible k-points) on 4 vCPUs (Intel Xeon), summing to 17 s.", "Together these used 2.4 vCPU-hours."]}}